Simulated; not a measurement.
{"formula": "Y2Pd2Ga3", "space_group": "C2/m", "property": "electric field gradients and quadrupole couplings", "method": {"name": "r²SCAN", "program": "our DFT code", "known_error": "In our tests on 74 crystals, 83 quadrupole couplings of various elements lay typically 10% from the measured ones, and within 25% four times in five, though small ones can be far off."}, "notes": ["The gradients are for atoms at rest. Vzz is the tensor's principal value of largest size. A coupling is the size of eQVzz/h, for the isotope's tabulated quadrupole moment Q (Stone, IAEA, INDC(NDS)-0833, 2021). A site's number counts its element's sites in the structure's order.", "The gradient at Pd is what is left of large parts that cancel. In our repeats of gradients over 0.3 × 10²¹ V/m² that passed our other checks, our DFT code's and VASP's sizes differed by over a quarter at 3 of 36 sites of Pd and 12 of 55 of Pt."], "caution": "Some of these results are doubtful; see the notes after them.", "structure": {"cell": {"a": 10.001, "b": 4.357, "c": 6.629, "beta": 113.47}, "sites": [["Y", "4i", 0.3478, 0, 0.2266], ["Pd", "4i", 0.3639, 0, 0.7755], ["Ga", "2a", 0, 0, 0], ["Ga", "4i", 0.1115, 0, 0.4378]], "relaxed_in": "r²SCAN", "starting_structure": "a calculated one from the Alexandria database"}, "values": {"sites": {"Y": {"Vzz_1e21_V_per_m2": -2.56, "asymmetry": 0.82}, "Pd": {"Vzz_1e21_V_per_m2": -4.65, "asymmetry": 0.99, "isotope": "105Pd", "quadrupole_coupling_size_MHz": 74.2, "highest_NQR_line_MHz": 19.7}, "Ga1": {"Vzz_1e21_V_per_m2": 4.71, "asymmetry": 0.35, "Vzz_axis": "at 16° to its shortest bond (to Ga)", "isotope": "69Ga", "quadrupole_coupling_size_MHz": 19.5, "highest_NQR_line_MHz": 9.94}, "Ga2": {"Vzz_1e21_V_per_m2": 4.1, "asymmetry": 0.72, "Vzz_axis": "along a", "isotope": "69Ga", "quadrupole_coupling_size_MHz": 16.9, "highest_NQR_line_MHz": 9.17}}}, "ground_state": {"method": "r²SCAN", "program": "our DFT code", "energy_above_hull_meV_per_atom": 68, "magnetic_order": "none"}, "notes_on_the_results": {"notes": ["By Löwdin's projections, Ga1's p orbital along the axis of Vzz holds 0.72 electrons, and the two across it 0.90 each on average; Ga2's p orbital along the axis of Vzz holds 0.70 electrons, and the two across it 0.82 each on average. These counts move charge from anions to cations, so they compare only between sites with like neighbours, and to about 0.03 electron. In our tests an imbalance of under 0.2 electron followed the gradient poorly.", "At Y and Pd, a coarser mesh of k-points may change the gradient by up to a quarter, or by 0.04 × 10²¹ V/m² where it is small.", "Where the asymmetry is near 1, Vzz's sign and axis say little."]}, "run_times": {"this_property": ["Our DFT code, r²SCAN single point with electric field gradients, 2 runs (7 atoms): 19 s (1,470 k-points) and 34 s (3,159 k-points) on 16 vCPUs (AMD EPYC).", "Our DFT code, r²SCAN single point (7 atoms, 784 k-points): 16 s on 16 vCPUs (AMD EPYC).", "Together these used 18 vCPU-minutes."]}}